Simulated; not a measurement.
{"formula": "CaLaAuSi3", "space_group": "Fmmm", "property": "orbital make-up of the electronic states", "method": {"name": "r²SCAN, with Löwdin's projections of the states", "program": "our DFT code", "known_error": "In our tests on 61 crystals, our DFT code and VASP agreed within 0.05 eV on a centre and 1 point on a share nine times in ten, but another choice of orbitals often changes a share by 10 to 60% of itself, and typically moves a centre by 0.1 eV, or by 0.3 for an early metal's d and 0.7 for a metal's p."}, "notes": ["Our DFT code projects the states on free atoms' orbitals, made orthogonal by Löwdin's method, and our own script averages over energy, so counts and shares are approximate.", "A shell's centre is the mean energy of the middle 80% of its filled states, over all its element's atoms, and its marks are the means around their 10% and 90% points. Its count includes its share of the bonds, so a formally empty shell has one too.", "Energies are from the Fermi level, and states are counted down to −12 eV, or −17 for La 5d and Si 3p. A shell may have gaps between its marks, so its centre is a mean and needn't be a level. Weight in a distant band can pull a mark far out, and the centre too.", "Densities of states are of both spins, and are converged to about 5%, except beside narrow peaks and in dips. Those at the Fermi level are averaged over about 0.1 eV, so beside a steep edge they take in its tail.", "The rest of the states lies in shells that aren't named, such as most elements' outer s, or in no orbital, as between the atoms. Most metals' empty p shells aren't projected on, so their neighbours' counts and shares take in part of that weight.", "The empty d shell of Ca is projected on for the shares, and not for the counts.", "The d shells of Ca and La are wide enough to take in part of the neighbours' states, so their weight in the filled states and at the Fermi level can be too high.", "The f shell of La is empty in the free atom, so its count is mixed in from other states, and its weight in the filled states and at the Fermi level depends much on the projection.", "These states are calculated without spin–orbit coupling, which would split Au 5d."], "values": {"filled_shells": {"La 5d": {"electrons_per_atom": 2.3, "centre_eV": -2.47, "lower_mark_eV": -7.5, "upper_mark_eV": -0.2}, "La 4f": {"electrons_per_atom": 0.1, "centre_eV": -2.41, "lower_mark_eV": -6.3, "upper_mark_eV": -0.3}, "Au 5d": {"electrons_per_atom": 9.5, "centre_eV": -5.75, "lower_mark_eV": -7.0, "upper_mark_eV": -4.3}, "Si 3p": {"electrons_per_atom": 3.2, "centre_eV": -3.42, "lower_mark_eV": -7.5, "upper_mark_eV": -1.0}}, "states_at_the_fermi_level_per_eV_per_atom": 0.44, "mean_states_per_eV_per_atom_in_ranges_from_the_fermi_level": {"−1.5 to 0 eV": 0.39, "−0.3 to 0 eV": 0.41, "0 to 0.3 eV": 0.37, "0 to 1.5 eV": 0.43}, "shares_at_the_fermi_level_percent": {"La 5d": 46, "Si 3p": 22, "Ca 3d": 14, "Au 5d": 4, "La 4f": 3, "the rest": 12}, "states_at_the_fermi_level_per_eV_per_atom_of_its_element": {"Ca 3d": 0.36, "La 5d": 1.2, "La 4f": 0.069, "Au 5d": 0.11, "Si 3p": 0.2}}, "structure": {"cell": {"a": 8.33, "b": 8.891, "c": 14.271}, "sites": [["Ca", "8h", 0, 0.248, 0], ["La", "8f", 0.25, 0.25, 0.25], ["Au", "8i", 0, 0, 0.3372], ["Si", "8i", 0, 0, 0.1645], ["Si", "16n", 0.245, 0, 0.082]], "relaxed_in": "r²SCAN", "starting_structure": "a calculated one from the Open Quantum Materials Database"}, "ground_state": {"method": "r²SCAN", "program": "our DFT code", "energy_above_hull_meV_per_atom": 41, "magnetic_order": "none"}, "notes_on_the_results": {"notes": ["Within 1.5 eV of the Fermi level the density of states, per eV and atom and averaged over about 0.1 eV, is highest (0.98) at the upper end of that range. Within 1.5 eV of the Fermi level it is lowest (0.23) at −0.50 eV.", "The remaining notes are on the crystal's structure and ground state.", "The crystal lies 41 meV per atom above another structure of this formula, one from OQMD in space group Fmmm too but with its atoms arranged differently."]}, "run_times": {"this_property": ["Our DFT code, r²SCAN single point with density of states, 2 runs (12 atoms, 7×7×7 k-mesh, 12×12×12 k-mesh for the density of states): 53 to 64 s each on 16 vCPUs (Intel Xeon).", "Of these, the runs added for the analysis of the shells (methods run: r²SCAN) used 14 vCPU-minutes.", "Of these, the runs added for the analysis of the Fermi level (methods run: r²SCAN) used 17 vCPU-minutes.", "A calculation may also rest on runs that weren't added for it."]}}